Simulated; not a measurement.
{"material": "amorphous SiO₂/largely crystalline HfO₂ with an oxide layer of 50% Nb and 50% P", "family": "dipole layers between amorphous silica and largely crystalline hafnia", "design": {"dopant": "P", "codopant": "Nb", "share": 50}, "added_cations_1e14_per_cm2": {"Nb": 3.63, "P": 3.63}, "method": "Learned potentials made this structure. NEP89 quenched the two films, and PET-MAD relaxed them, and then, with every mass set to 25 u, melted the middle of the stack at 5000 K, held it at 3200 K for 4.5 ps, cooled it to 1400 K in 9 ps and then to 100 K, and relaxed it. r²SCAN at 500 eV (PAW, Γ point, dipole correction) then relaxed it for up to 12 steps, towards 0.12 eV/Å. Atoms tagged 0 stayed where the potentials put them, and those tagged 2 moved as one body. The undoped stacks' and crystalline oxides' values were calculated beforehand in the DFT code, with the same PAW files. A threshold shift is the vacuum step of a blank, which is the same stack with a layer of HfO₂, less this stack's. In trials with P alone, no chain of bonds joined the silica to the hafnia in 3 of 16 cells. The shift of such a cell is that of two separate faces with the oxide between them, and not of a bonded gate stack.", "check_against_measurements": "This method missed its check: for six elements, differences between mean shifts were 0.32 V off, where 0.25 was allowed and predicting no change gives 0.44. That supports a large change's direction, and not its size. The other quantities are unchecked. No measured shift was compared for Nb. No measured shift was compared for P.", "limits": "There is no silicon channel, gate metal or fixed charge, and the layer was put at the interface by hand. The potentials have no explicit long-range electrostatics. PET-MAD's energies favour large dipoles more than r²SCAN's do, so it probably exaggerates differences between layers. The slab's free faces can set its gap. The melt's height is fixed by an assumed volume for each oxide, which the added thickness mostly repeats.", "note": "This is one small glass. Its step scatters from glass to glass by 0.6 to 1.2 V, depending on the layer, so only the mean of many is a prediction. A state's shares are as the DFT code divides it among the atoms, and another division would give other shares.", "zero_of_the_shifts": "The blank only adds HfO₂ to HfO₂, which should shift nothing, yet its vacuum step lies 0.26 ± 0.05 V from that of the stack with no layer, for an unknown cause. So the zero of these shifts is unsure by about that much, and those from the blank were mostly more negative than the measured ones.", "threshold_shift_of_all_cells_V": {"mean": -0.368, "standard_error": 0.099, "cells": 125, "mean_from_the_stack_with_no_layer": -0.098}, "r2SCAN": {"vacuum_step_hafnia_less_silica_eV": -1.588, "slab_gap_eV": 3.368, "highest_filled_state_shares": {"Si": 0.0, "O": 0.93, "Hf": 0.01, "P": 0.04, "Nb": 0.01}, "lowest_empty_state_shares": {"Si": 0.01, "O": 0.32, "Hf": 0.03, "P": 0.01, "Nb": 0.62}, "threshold_shift_V": 0.108, "largest_force_left_eV_per_angstrom": 0.094, "dopants": {"Nb": {"effective_coordination_number": 3.82, "oxygen_bond_angstrom": 1.869, "share_of_its_oxygens_on_Si": 0.12, "share_of_its_oxygens_on_Hf": 0.47}, "P": {"effective_coordination_number": 3.87, "oxygen_bond_angstrom": 1.537, "share_of_its_oxygens_on_Si": 0.38, "share_of_its_oxygens_on_Hf": 0.25}}, "Si_O_Si_bridges": 44, "oxygens_on_one_Si": 8, "O_O_bonds": 0}, "structure_from_the_learned_potentials": {"cell_angstrom": [10.5, 10.5, 30.0], "elements": "Si O Si O O O O O O Si O O Si O O O Si O O O Si O O O Si O O O O O Si O Si Si Si Si Si Si O O O O O Si Si O O O Si O O Si O Si Si O O Si O Si O O O O Si O O O O O Si O O Hf O O O O O O O O Hf Hf O Hf O O Hf O O O O O O O O O Hf Hf Hf Hf Hf Hf Hf O Hf O O O O O Hf Hf Hf Hf O O O Hf O O O Hf O O O Hf O O O O O Hf Hf O O O O Hf O Hf O O O O O O P O P O O O O Nb Nb O O O O Nb O O O O O P Nb P O O", "tags": "0010100110000100011111110000010100001110001101101101011001100100011011102112212211121121212121122212121112211112112122112222112222121221121212211111111111111111111111111111", "positions_angstrom": [[4.132, 8.754, 5.88], [2.688, 8.373, 5.178], [0.576, 10.219, 14.196], [7.721, 10.191, 6.241], [10.025, 7.445, 11.495], [3.812, 10.216, 6.488], [1.936, 1.716, 5.998], [4.009, 3.087, 10.032], [7.886, 0.796, 12.463], [5.612, 3.394, 6.592], [0.353, 2.418, 8.088], [10.269, 0.332, 6.594], [8.254, 7.881, 8.415], [9.353, 2.976, 10.224], [8.756, 3.938, 7.85], [3.432, 5.638, 8.298], [9.342, 2.672, 8.681], [1.712, 1.813, 10.603], [1.902, 9.256, 14.523], [6.584, 2.309, 10.462], [3.335, 7.413, 11.614], [5.933, 4.808, 10.578], [9.844, 0.058, 11.017], [2.023, 6.537, 12.049], [0.407, 1.832, 6.55], [3.043, 1.366, 8.268], [9.001, 9.326, 8.398], [4.945, 4.82, 6.168], [0.233, 7.231, 5.499], [1.221, 6.216, 9.681], [9.237, 6.753, 5.938], [3.233, 7.811, 10.033], [8.638, 3.799, 6.223], [2.546, 6.866, 8.923], [3.883, 5.871, 6.743], [1.753, 7.31, 6.025], [0.64, 6.286, 11.192], [7.059, 2.142, 12.016], [4.014, 0.742, 10.994], [9.83, 2.774, 5.722], [2.514, 5.866, 5.848], [5.71, 3.415, 8.196], [0.164, 2.762, 12.524], [1.514, 1.963, 12.231], [7.04, 8.724, 6.022], [1.516, 3.331, 14.887], [1.293, 0.636, 13.109], [8.46, 1.379, 8.204], [5.575, 3.426, 9.798], [5.8, 4.296, 17.666], [4.424, 7.41, 6.768], [8.404, 7.477, 11.378], [5.634, 8.903, 5.218], [5.988, 5.734, 11.911], [9.564, 3.565, 11.696], [9.16, 6.843, 7.561], [8.917, 5.226, 5.51], [3.171, 1.698, 9.883], [7.943, 7.298, 9.85], [3.354, 1.25, 6.699], [6.888, 8.104, 7.543], [10.22, 5.024, 11.577], [7.098, 3.296, 5.926], [4.581, 2.198, 6.188], [8.854, 0.055, 7.354], [3.011, 2.44, 12.719], [5.647, 1.998, 12.819], [1.863, 7.658, 7.645], [8.076, 3.384, 12.377], [4.806, 6.827, 11.786], [4.191, 1.341, 12.532], [8.114, 7.74, 5.275], [9.178, 1.552, 24.768], [7.168, 1.551, 19.111], [8.121, 3.418, 19.136], [6.368, 1.549, 24.818], [9.178, 5.054, 24.765], [8.097, 8.582, 21.181], [1.438, 3.3, 23.006], [3.934, 8.55, 24.769], [5.267, 8.368, 20.635], [7.527, 6.765, 19.382], [1.668, 8.685, 19.012], [10.473, 10.298, 24.394], [10.486, 0.084, 15.647], [4.106, 3.439, 20.764], [3.929, 1.556, 24.764], [5.246, 5.203, 20.846], [7.806, 1.551, 23.295], [5.819, 0.143, 19.78], [3.97, 6.799, 22.809], [2.792, 10.367, 19.245], [9.184, 8.552, 24.768], [2.877, 3.4, 19.188], [10.486, 5.178, 20.788], [3.926, 5.054, 24.769], [6.368, 5.05, 24.819], [3.963, 3.307, 22.809], [6.679, 4.887, 19.481], [5.223, 6.8, 24.395], [6.787, 8.703, 19.334], [2.557, 5.052, 23.293], [9.451, 3.302, 20.686], [9.222, 6.798, 20.607], [3.938, 6.79, 20.598], [6.689, 3.301, 23.005], [10.475, 6.801, 24.39], [7.456, 6.41, 12.131], [9.66, 6.527, 16.042], [8.15, 1.545, 21.064], [8.015, 4.989, 21.163], [9.215, 3.299, 22.811], [1.406, 4.97, 19.3], [1.662, 1.666, 19.347], [7.805, 5.051, 23.294], [4.129, 10.168, 20.727], [9.218, 10.299, 22.811], [1.119, 5.051, 24.816], [4.858, 6.574, 18.641], [9.564, 10.271, 20.756], [1.118, 1.55, 24.822], [6.375, 8.552, 24.82], [6.692, 10.3, 23.003], [5.218, 3.301, 24.392], [2.271, 6.814, 19.395], [8.7, 8.468, 17.427], [6.694, 6.802, 23.008], [5.226, 10.299, 24.393], [1.442, 10.301, 23.006], [3.968, 10.297, 22.812], [0.062, 8.494, 20.408], [9.218, 6.802, 22.808], [5.625, 4.996, 13.298], [2.561, 8.552, 23.295], [2.554, 1.551, 23.295], [3.121, 1.577, 21.104], [2.736, 5.038, 21.149], [1.444, 6.802, 23.001], [7.983, 8.967, 11.889], [10.469, 3.299, 24.395], [0.248, 1.425, 20.92], [7.81, 8.551, 23.296], [1.125, 8.549, 24.818], [2.805, 8.583, 21.134], [0.285, 0.028, 18.761], [5.913, 8.794, 17.552], [5.948, 1.744, 17.42], [4.254, 8.499, 14.915], [9.844, 7.312, 17.254], [8.255, 10.194, 19.193], [8.948, 10.191, 12.106], [6.583, 3.477, 15.56], [4.007, 5.848, 15.878], [9.677, 9.751, 13.445], [3.283, 8.742, 12.535], [2.27, 3.398, 16.425], [4.631, 7.534, 17.004], [3.142, 8.384, 17.516], [0.548, 8.338, 17.315], [0.312, 3.218, 19.207], [3.964, 0.197, 13.725], [9.572, 10.285, 17.309], [4.268, 3.112, 16.1], [1.773, 1.834, 17.325], [8.532, 1.228, 17.346], [5.803, 2.871, 19.978], [6.428, 6.649, 15.785], [3.384, 9.268, 13.997], [5.599, 5.223, 15.188], [5.679, 3.05, 16.744], [1.578, 4.89, 17.317], [10.02, 6.507, 18.604]]}, "structure_after_r2SCAN": {"cell_angstrom": [10.5, 10.5, 30.0], "elements": "Si O Si O O O O O O Si O O Si O O O Si O O O Si O O O Si O O O O O Si O Si Si Si Si Si Si O O O O O Si Si O O O Si O O Si O Si Si O O Si O Si O O O O Si O O O O O Si O O Hf O O O O O O O O Hf Hf O Hf O O Hf O O O O O O O O O Hf Hf Hf Hf Hf Hf Hf O Hf O O O O O Hf Hf Hf Hf O O O Hf O O O Hf O O O Hf O O O O O Hf Hf O O O O Hf O Hf O O O O O O P O P O O O O Nb Nb O O O O Nb O O O O O P Nb P O O", "tags": "0010100110000100011111110000010100001110001101101101011001100100011011102112212211121121212121122212121112211112112122112222112222121221121212211111111111111111111111111111", "positions_angstrom": [[4.132, 8.754, 5.88], [2.688, 8.373, 5.178], [0.626, 10.202, 14.1], [7.721, 10.191, 6.241], [10.016, 7.475, 11.454], [3.812, 10.216, 6.488], [1.936, 1.716, 5.998], [4.046, 3.093, 10.042], [7.979, 0.826, 12.426], [5.612, 3.394, 6.592], [0.353, 2.418, 8.088], [10.269, 0.332, 6.594], [8.254, 7.881, 8.415], [9.365, 2.964, 10.226], [8.756, 3.938, 7.85], [3.432, 5.638, 8.298], [9.342, 2.672, 8.681], [1.741, 1.866, 10.591], [1.949, 9.236, 14.426], [6.619, 2.3, 10.444], [3.343, 7.382, 11.598], [5.998, 4.801, 10.566], [9.87, 0.061, 10.919], [2.0, 6.567, 12.047], [0.407, 1.832, 6.55], [3.043, 1.366, 8.268], [9.001, 9.326, 8.398], [4.945, 4.82, 6.168], [0.233, 7.231, 5.499], [1.222, 6.224, 9.676], [9.237, 6.753, 5.938], [3.262, 7.792, 10.024], [8.638, 3.799, 6.223], [2.546, 6.866, 8.923], [3.883, 5.871, 6.743], [1.753, 7.31, 6.025], [0.626, 6.31, 11.178], [7.103, 2.144, 11.999], [4.028, 0.737, 10.964], [9.83, 2.774, 5.722], [2.514, 5.866, 5.848], [5.71, 3.415, 8.196], [0.212, 2.821, 12.507], [1.558, 2.015, 12.217], [7.04, 8.724, 6.022], [1.599, 3.231, 14.789], [1.326, 0.657, 13.046], [8.46, 1.379, 8.204], [5.611, 3.423, 9.796], [5.94, 4.254, 17.443], [4.424, 7.41, 6.768], [8.397, 7.497, 11.355], [5.634, 8.903, 5.218], [6.018, 5.704, 11.914], [9.58, 3.584, 11.685], [9.16, 6.843, 7.561], [8.917, 5.226, 5.51], [3.191, 1.715, 9.872], [7.928, 7.285, 9.837], [3.354, 1.25, 6.699], [6.888, 8.104, 7.543], [10.191, 5.056, 11.539], [7.098, 3.296, 5.926], [4.581, 2.198, 6.188], [8.854, 0.055, 7.354], [3.069, 2.457, 12.692], [5.695, 1.957, 12.79], [1.863, 7.658, 7.645], [8.099, 3.396, 12.37], [4.77, 6.72, 11.807], [4.228, 1.341, 12.494], [8.114, 7.74, 5.275], [9.315, 1.523, 24.619], [7.27, 1.518, 18.975], [8.235, 3.39, 18.98], [6.506, 1.52, 24.669], [9.316, 5.025, 24.616], [8.214, 8.557, 21.032], [1.576, 3.272, 22.857], [4.072, 8.521, 24.62], [5.375, 8.347, 20.505], [7.672, 6.733, 19.232], [1.788, 8.661, 18.879], [10.61, 10.27, 24.246], [10.536, 0.057, 15.549], [4.223, 3.41, 20.608], [4.066, 1.528, 24.615], [5.366, 5.173, 20.67], [7.944, 1.522, 23.146], [5.94, 0.112, 19.671], [4.107, 6.771, 22.66], [2.896, 10.347, 19.116], [9.322, 8.524, 24.619], [2.993, 3.356, 19.034], [10.608, 5.158, 20.644], [4.063, 5.025, 24.62], [6.505, 5.021, 24.67], [4.101, 3.279, 22.66], [6.799, 4.864, 19.308], [5.36, 6.772, 24.246], [6.884, 8.648, 19.199], [2.695, 5.023, 23.144], [9.558, 3.289, 20.535], [9.359, 6.776, 20.457], [4.07, 6.763, 20.445], [6.826, 3.272, 22.856], [10.613, 6.772, 24.241], [7.446, 6.457, 12.134], [9.845, 6.496, 15.895], [8.26, 1.509, 20.907], [8.128, 4.954, 21.008], [9.352, 3.271, 22.662], [1.533, 4.945, 19.15], [1.761, 1.632, 19.232], [7.943, 5.022, 23.145], [4.242, 10.143, 20.588], [9.355, 10.27, 22.662], [1.257, 5.023, 24.667], [5.039, 6.582, 18.498], [9.668, 10.239, 20.605], [1.256, 1.521, 24.673], [6.512, 8.524, 24.671], [6.83, 10.271, 22.854], [5.356, 3.272, 24.244], [2.416, 6.784, 19.236], [8.837, 8.416, 17.281], [6.831, 6.773, 22.859], [5.363, 10.27, 24.244], [1.58, 10.272, 22.857], [4.106, 10.269, 22.663], [0.18, 8.455, 20.284], [9.356, 6.774, 22.659], [5.742, 4.93, 13.296], [2.699, 8.523, 23.146], [2.692, 1.523, 23.146], [3.239, 1.551, 20.968], [2.864, 5.007, 20.997], [1.582, 6.774, 22.852], [7.99, 9.007, 11.818], [10.606, 3.271, 24.246], [0.352, 1.402, 20.792], [7.948, 8.522, 23.147], [1.263, 8.521, 24.669], [2.924, 8.554, 20.985], [0.372, -0.01, 18.664], [6.067, 8.815, 17.393], [6.014, 1.675, 17.314], [4.316, 8.504, 14.846], [9.998, 7.29, 17.103], [8.356, 10.138, 19.034], [8.994, 10.198, 12.023], [6.69, 3.306, 15.395], [4.22, 5.878, 15.796], [9.744, 9.719, 13.338], [3.366, 8.745, 12.47], [2.358, 3.316, 16.319], [4.765, 7.562, 16.862], [3.287, 8.388, 17.422], [0.685, 8.329, 17.176], [0.429, 3.203, 19.078], [3.99, 0.203, 13.692], [9.646, 10.253, 17.211], [4.346, 3.039, 15.985], [1.817, 1.766, 17.21], [8.638, 1.22, 17.234], [5.917, 2.865, 19.806], [6.691, 6.604, 15.705], [3.435, 9.267, 13.928], [5.817, 5.185, 15.183], [5.772, 2.952, 16.577], [1.711, 4.848, 17.173], [10.167, 6.488, 18.459]]}, "run_times": ["melt and quench of 2 cells with the learned potential PET-MAD, 64 runs (172 atoms): 2,159 to 6,848 s each on 4 vCPUs (AMD EPYC, Intel Xeon).", "r²SCAN relaxation, 127 runs (172 atoms): 137 to 785 s each on 16 vCPUs (AMD EPYC, Intel Xeon).", "HSE06 single point, 4 runs (172 atoms): 536 to 922 s each on 16 vCPUs (AMD EPYC, Intel Xeon)."]}